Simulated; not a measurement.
{"formula": "HfZr2Co2Pd2As4", "space_group": "Pm", "property": "altermagnetism and spin splitting", "method": {"name": "r²SCAN", "program": "dft", "known_error": "Its classing of a given order agreed with a second analysis for all 137 antiferromagnets in our tests, so it is as sure as the calculated order and structure."}, "notes": ["The values leave out spin–orbit coupling.", "The remaining notes are on the crystal's structure and ground state.", "r²SCAN puts the magnetic metals Cr, Fe and Co too low in energy beside many of their compounds, so one that has been made can seem unstable, most of all where that element is among its competing phases.", "r²SCAN can give a metal moments that are too large, or that the real one lacks, and can choose the wrong order."], "caution": "The crystal's structure or ground state is in some doubt; see the notes after the results.", "values": {"is_altermagnet": false, "largest_spin_moment_within_a_sphere_μB": 0.85}, "structure": {"cell": {"a": 6.555, "b": 3.889, "c": 7.33, "beta": 92.2}, "sites": [["Hf", "1a", 0, 0, 0], ["Zr", "1b", 0.054, 0.5, 0.6159], ["Zr", "1b", 0.5434, 0.5, 0.4716], ["Co", "1a", 0.8947, 0, 0.358], ["Co", "1b", 0.1499, 0.5, 0.2495], ["Pd", "1a", 0.3668, 0, 0.7413], ["Pd", "1b", 0.6724, 0.5, 0.8686], ["As", "1a", 0.2578, 0, 0.3925], ["As", "1a", 0.7703, 0, 0.6622], ["As", "1b", 0.2843, 0.5, 0.954], ["As", "1b", 0.7905, 0.5, 0.1934]], "relaxed_in": "r²SCAN", "starting_structure": "a calculated one from the Open Quantum Materials Database"}, "ground_state": {"method": "r²SCAN", "program": "dft", "energy_above_hull_meV_per_atom": 36, "magnetic_order": "antiferromagnetic", "kind_of_order_is_decided_in_this_method": false}, "notes_on_the_results": {"notes": ["In the calculated order, spins are parallel out to 3.89 Å, and opposed in all of the Co1–Co2 pairs at 5.29 Å and in none at 6.13 Å. An element's sites are numbered as they come in the structure. The real crystal's pattern can be another.", "It isn't an altermagnet, since a translation takes one spin's atoms to the other's, which makes the two spins' bands the same at every k-point. None of the orders that were searched is one.", "The remaining notes are on the crystal's structure and ground state.", "The magnetic order is undecided, since the lowest states are too close to rank with confidence."]}}